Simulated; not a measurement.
{"formula": "LiV2I6", "space_group": "C2", "property": "Bader charges", "method": {"name": "r²SCAN+U+rVV10 (U = 1 eV on V), with Bader's analysis of the density", "program": "our DFT code", "known_error": "In our tests on over 100 crystals, our DFT code's and VASP's mean charges of an element differed by 0.01 e in the median, and by about 0.3 e at most, in perchlorates, where our DFT code's match a calculation with all the electrons."}, "notes": ["Sites are numbered by element in the order of the structure's list, and are given only where an element's atoms differ by 0.05 e or more.", "A Bader charge is not an oxidation state: in a salt it's usually smaller, and in an alloy it also counts how the atoms share the space.", "Our own script averages the atoms' charges, and gives any maximum of the density on a bond between two like atoms of a non-metal or metalloid to those atoms.", "The values leave out spin–orbit coupling.", "The remaining notes are on the crystal's structure and ground state.", "In our tests on five chlorides and bromides, the gap in r²SCAN with a U was up to 1.5 eV too narrow.", "r²SCAN+U+rVV10 can choose the wrong magnetic order, or give one to a crystal that really has none.", "With a U, an order of the d orbitals can distort a crystal far more than it really does."], "caution": "The crystal's structure or ground state is in some doubt; see the notes after the results.", "values": {"mean_charges_e": {"Li": 0.9, "V": 1.33, "I": -0.59}, "charges_of_unlike_sites_e": {"V1": 1.23, "V2": 1.44}, "mean_basin_volumes_Å3": {"Li": 4.0, "V": 12.4, "I": 43.8}}, "structure": {"cell": {"a": 7.019, "b": 12.265, "c": 6.794, "beta": 90.44}, "sites": [["Li", "2a", 0, 0, 0], ["V", "2a", 0, 0.3352, 0], ["V", "2a", 0, 0.6675, 0], ["I", "4c", 0.1545, 0.5045, 0.2394], ["I", "4c", 0.1681, 0.8266, 0.239], ["I", "4c", 0.1777, 0.1718, 0.2374]], "relaxed_in": "r²SCAN+U+rVV10 (U = 1 eV on V)", "starting_structure": "a guess, made by putting other elements into another crystal's structure, and relaxing or resizing it with learned potentials"}, "ground_state": {"method": "r²SCAN+U+rVV10", "program": "our DFT code", "energy_above_hull_meV_per_atom": 0, "magnetic_order": "ferromagnetic", "kind_of_order_is_decided_in_this_method": false}, "notes_on_the_results": {"notes": ["The remaining notes are on the crystal's structure and ground state.", "The crystal's structure is within 0.1 Å of space group P-31m.", "The crystal's relaxation began in space group P-31m with 9 atoms in the primitive cell, and didn't keep that symmetry.", "The magnetic order is undecided, since the lowest states are too close to rank with confidence.", "The gap depends on the order: in r²SCAN+U+rVV10 and on the same k-points, another state, with opposed spins and no net moment, has a gap that is 0.08 eV wider."]}, "run_times": {"this_property": ["Our DFT code, r²SCAN+U+rVV10 single point with Bader charges (9 atoms, 160 k-points, spin-polarised): 89 s on 16 vCPUs (Intel Xeon)."]}}